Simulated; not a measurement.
{"formula": "TiPt2Ga2", "space_group": "Pmmn", "property": "Bader charges", "method": {"name": "r²SCAN, with Bader's analysis of the density", "program": "our DFT code", "known_error": "In our tests on over 100 crystals, our DFT code's and VASP's mean charges of an element differed by 0.01 e in the median, and by about 0.3 e at most, in perchlorates, where our DFT code's match a calculation with all the electrons."}, "notes": ["Sites are numbered by element in the order of the structure's list, and are given only where an element's atoms differ by 0.05 e or more.", "A Bader charge is not an oxidation state: in a salt it's usually smaller, and in an alloy it also counts how the atoms share the space.", "Our own script averages the atoms' charges, and gives any maximum of the density on a bond between two like atoms of a non-metal or metalloid to those atoms.", "Electrons between the atoms, as in an electride, count as an atom's unless the density has a maximum there.", "The values leave out spin–orbit coupling."], "structure": {"origin_choice": 2, "cell": {"a": 4.251, "b": 4.265, "c": 9.211}, "sites": [["Ti", "2a", 0.25, 0.25, 0.1846], ["Pt", "2b", 0.25, 0.75, 0.3387], ["Pt", "2b", 0.25, 0.75, 0.9756], ["Ga", "2a", 0.25, 0.25, 0.5035], ["Ga", "2a", 0.25, 0.25, 0.8186]], "relaxed_in": "r²SCAN", "starting_structure": "a calculated one from the Alexandria database"}, "values": {"mean_charges_e": {"Ti": 1.59, "Pt": -1.38, "Ga": 0.59}, "charges_of_unlike_sites_e": {"Pt1": -1.57, "Pt2": -1.19}, "mean_basin_volumes_Å3": {"Ti": 9.9, "Pt": 22.8, "Ga": 14.0}}, "ground_state": {"method": "r²SCAN", "program": "our DFT code", "energy_above_hull_meV_per_atom": 39, "magnetic_order": "none"}, "run_times": {"this_property": ["Our DFT code, r²SCAN single point with Bader charges (10 atoms, 512 k-points): 40 s on 4 vCPUs (AMD EPYC)."]}}